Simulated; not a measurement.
{"material": "P6₃/mcm Ti₅Si₃(10-10) on I-4 Ni₃P(110)", "family": "joints between two conductors", "design": {"substrate": "Ni3P", "film": "Ti5Si3", "fit": 1}, "method": "One abrupt interface between two stoichiometric slabs in vacuum, at 0 K, with the film strained to the substrate. Indices are on the axes of each space group's standard setting. Each crystal was relaxed beforehand in r²SCAN+rVV10 in VASP. The learned potential PET-MAD ranked its faces and endings, and with D3 chose the arrangement, and but for magnetic metals and some other magnets set the film's thinning and inner displacements and each slab's far face, which DFT holds as they are. r²SCAN+rVV10 in our DFT code (PAW, 480 eV, dipole correction) relaxed up to 6 Å on each side of the interface, and the same atoms of each slab alone, for up to three pairs of endings. The values are those of the pair with the highest work of separation less the cost of its two cuts, which is the potential's less what the bare slabs gain in DFT.", "check_against_measurements": {"summary": "The works were compared with published values for 30 pairs. The 6 pairs of solid elements, whose values rest on estimated surface energies, were 0.27 J/m² off (root mean square), but the 24 of a metal on a carbide, nitride or boride, mostly measured as liquid drops and then raised by 28% (the median by which the solid metals' calculated surface energies exceed their liquids' measured surface tensions), were 1.3 J/m² too high on average, and their differences hardly beat predicting none (1.15 against 1.26 J/m²). The work functions of 41 faces, nearly all of elements, were 0.31 eV off, and 0.11 eV too low on average. Works between other compounds, and the distance, are unchecked. About a fifth of the library was added after this comparison: most of its magnets, ordered alloys and semimetals, every crystal of over 24 atoms, and those with Pr, Nd or a noble gas.", "properties": {"work of separation": {"bar": "missed, with an error in a change of 1.18 J/m², against a bar of 0.45 and 1.44 for predicting no change", "least_change_taken_as_resolved": "1.45 J/m²"}, "contact potential": {"bar": "missed, with an error in a change of 0.41 eV, against a bar of 0.30 and 0.82 for predicting no change", "least_change_taken_as_resolved": "0.45 eV"}}}, "warnings": ["Nothing tests whether the two crystals would react, or whether this interface could be grown. Other faces, endings or oxygen contents can give very different values."], "substrate": {"formula": "Ni3P", "space_group": "I-4", "lattice_lengths_A": [8.844, 8.844, 4.317], "face": "(110)", "cells_in_the_ending": 1, "outer_planes_before_relaxing": "Ni₂, NiP at 0.4 Å, P at 1.0 Å, Ni at 1.3 Å", "bare_work_function_eV": 4.89}, "film": {"formula": "Ti5Si3", "space_group": "P6_3/mcm", "lattice_lengths_A": [7.44, 7.44, 5.104], "face": "(10-10)", "cells_in_the_ending": 1, "outer_planes_before_relaxing": "Ti₂, Ti₂ at 0.5 Å, Si₂ at 0.9 Å, Si₂ at 2.3 Å", "note": "The lattice lengths are the unstrained crystal's, and the bare levels the strained film's.", "bare_work_function_eV": 3.96}, "fit": "3 cells of Ti₅Si₃(10-10) on 4 of Ni₃P(110), with [1-213] along [001], in 108.0 Å² and 224 atoms; the film is strained by −0.4% and −4.8% in the plane and +2.0% along its normal", "values": {"work_of_separation_J_per_m2": 4.17, "shortest_distance_across_A": 2.32, "contact_potential_eV": -0.94}, "standard_errors": {}, "definitions": {"work_of_separation_J_per_m2": "The energy to part the interface into two relaxed slabs, with the film still strained.", "shortest_distance_across_A": "The shortest distance between an atom of the substrate and one of the film.", "contact_potential_eV": "The film's work function less the substrate's, on the bare faces that join."}, "search": ["the learned potential PET-MAD, with D3's dispersion, relaxed 48 placings of 3 pairs of endings, and has a work of separation of 4.40 J/m² for this one", "Ni₃P ends, before relaxing and in one cell of its face, in Ni₂, NiP at 0.4 Å, P at 1.0 Å, Ni at 1.3 Å", "Ti₅Si₃ ends, before relaxing and in one cell of its face, in Ti₂, Ti₂ at 0.5 Å, Si₂ at 0.9 Å, Si₂ at 2.3 Å"], "other_endings": ["in the same DFT with Ti₅Si₃ ending in Ti₂Si₂, Ti₂ at 1.6 Å, Ti₂ at 2.1 Å, Si₂ at 2.5 Å, which ranks 0.89 J/m² behind: contact potential −0.88 eV and work of separation 3.28 J/m² (its joined cell's furthest atom, of Ni, moved 0.68 Å)", "in the same DFT with Ti₅Si₃ ending in Si₂, Ti₂ at 0.4 Å, Ti₂ at 0.9 Å, Ti₂Si₂ at 2.5 Å, which ranks 0.91 J/m² behind: contact potential −0.20 eV and work of separation 3.18 J/m² (its joined cell's furthest atom, of Ti, moved 0.53 Å)"], "bonding": "shortest distance across 2.32 Å (Ti–Ni, the film's atom first); contacts within 1.17 times their covalent radii and 0.7 Å of both atoms' shortest: Ti–Ni 30.6 per nm² at 2.32–3.13 Å, Si–Ni 3.7 per nm² at 2.32–2.33 Å, Ti–P 12.0 per nm² at 2.41–3.09 Å", "structure": {"cell_A": [[-8.634, 0.0, 0.0], [0.0, -12.508, 0.0], [0.0, 0.0, 38.4]], "symbols": "Ni Ni P Ni P Ni Ni Ni Ni Ni Ni P Ni P Ni Ni Ni Ni P Ni P Ni Ni Ni Ni Ni Ni P Ni P Ni Ni Ni Ni P Ni P Ni Ni Ni Ni Ni Ni P Ni P Ni Ni Ni Ni P Ni P Ni Ni Ni Ni Ni Ni P Ni P Ni Ni Ni Ni P Ni P Ni Ni Ni Ni Ni Ni P Ni P Ni Ni Ni Ni P Ni P Ni Ni Ni Ni Ni Ni P Ni P Ni Ni Ni Ni P Ni P Ni Ni Ni Ni Ni Ni P Ni P Ni Ni Ni Ni P Ni P Ni Ni Ni Ni Ni Ni P Ni P Ni Ni Ti Ti Si Si Ti Ti Ti Ti Si Si Si Si Ti Ti Ti Ti Ti Ti Si Si Ti Ti Ti Ti Si Si Si Si Ti Ti Ti Ti Ti Ti Si Si Ti Ti Ti Ti Si Si Si Si Ti Ti Ti Ti Ti Ti Si Si Ti Ti Ti Ti Si Si Si Si Ti Ti Ti Ti Ti Ti Si Si Ti Ti Ti Ti Si Si Si Si Ti Ti Ti Ti Ti Ti Si Si Ti Ti Ti Ti Si Si Si Si Ti Ti Ti Ti", "substrate_atoms": 128, "positions_from_the_learned_potential_A": [[-3.12, -0.89, 7.23], [-2.14, -3.3, 7.27], [-0.97, -1.52, 7.4], [-3.21, -5.59, 7.51], [-5.36, -5.05, 7.82], [-4.22, -3.22, 8.3], [-4.31, -0.67, 9.3], [-2.17, -1.93, 9.36], [-2.17, -4.32, 9.66], [-4.33, -5.55, 9.79], [-4.27, -2.91, 10.69], [-1.16, -1.03, 11.02], [-3.32, -0.63, 11.6], [-5.32, -4.61, 11.55], [-2.18, -2.8, 11.92], [-3.14, -5.21, 11.98], [-0.95, -1.04, 13.28], [-4.31, -3.43, 13.29], [-3.15, -1.63, 13.67], [-5.52, -5.56, 13.64], [-3.3, -5.19, 14.22], [-2.11, -3.32, 14.6], [-2.15, -0.68, 15.4], [-4.33, -1.92, 15.55], [-4.37, -4.33, 15.89], [-2.1, -5.58, 16.03], [-2.07, -3.1, 17.02], [-3.11, -1.21, 17.27], [-0.92, -0.59, 17.7], [-3.27, -4.86, 17.7], [-4.31, -2.87, 18.0], [-5.39, -5.35, 18.42], [-0.96, -7.14, 7.23], [-8.61, -9.55, 7.27], [-7.45, -7.77, 7.4], [-1.06, -11.85, 7.51], [-3.2, -11.31, 7.82], [-2.06, -9.47, 8.3], [-2.15, -6.92, 9.3], [-0.02, -8.18, 9.36], [-0.01, -10.58, 9.66], [-2.17, -11.8, 9.79], [-2.12, -9.17, 10.69], [-7.64, -7.29, 11.02], [-1.16, -6.89, 11.6], [-3.16, -10.87, 11.55], [-0.02, -9.05, 11.92], [-0.98, -11.46, 11.98], [-7.46, -7.28, 13.31], [-2.18, -9.65, 13.26], [-0.98, -7.86, 13.69], [-3.36, -11.83, 13.65], [-1.17, -11.41, 14.12], [-8.58, -9.56, 14.56], [-8.62, -6.92, 15.48], [-2.19, -8.18, 15.52], [-2.26, -10.54, 15.75], [-8.62, -11.89, 15.76], [-8.58, -9.07, 16.94], [-1.18, -7.34, 17.34], [-7.58, -6.84, 17.91], [-0.94, -10.86, 17.42], [-2.21, -9.21, 18.33], [-2.9, -11.67, 17.94], [-7.44, -0.89, 7.23], [-6.45, -3.3, 7.27], [-5.29, -1.52, 7.4], [-7.53, -5.59, 7.51], [-1.04, -5.05, 7.82], [-8.54, -3.22, 8.3], [-8.63, -0.67, 9.3], [-6.49, -1.93, 9.36], [-6.49, -4.32, 9.66], [-0.01, -5.55, 9.79], [-8.59, -2.91, 10.69], [-5.48, -1.03, 11.02], [-7.63, -0.63, 11.6], [-1.0, -4.61, 11.55], [-6.5, -2.8, 11.92], [-7.45, -5.21, 11.98], [-5.31, -1.02, 13.31], [-0.01, -3.42, 13.3], [-7.46, -1.62, 13.73], [-1.15, -5.59, 13.66], [-7.63, -5.19, 14.27], [-6.42, -3.33, 14.53], [-6.48, -0.66, 15.52], [-8.62, -1.94, 15.62], [-0.05, -4.32, 15.96], [-6.46, -5.55, 16.07], [-6.39, -3.03, 16.87], [-7.42, -1.22, 17.49], [-5.26, -0.68, 17.93], [-7.51, -4.64, 17.83], [-0.04, -2.85, 18.09], [-1.09, -5.32, 18.44], [-5.28, -7.14, 7.23], [-4.3, -9.55, 7.27], [-3.13, -7.77, 7.4], [-5.37, -11.85, 7.51], [-7.52, -11.31, 7.82], [-6.38, -9.47, 8.3], [-6.47, -6.92, 9.3], [-4.33, -8.18, 9.36], [-4.33, -10.58, 9.66], [-6.49, -11.8, 9.79], [-6.43, -9.17, 10.69], [-3.32, -7.29, 11.02], [-5.48, -6.89, 11.6], [-7.48, -10.87, 11.55], [-4.34, -9.05, 11.92], [-5.3, -11.46, 11.98], [-3.13, -7.29, 13.26], [-6.48, -9.65, 13.3], [-5.34, -7.86, 13.7], [-7.57, -11.84, 13.6], [-5.48, -11.42, 14.25], [-4.29, -9.54, 14.56], [-4.37, -6.86, 15.36], [-6.47, -8.1, 15.74], [-6.47, -10.47, 15.9], [-4.34, -11.86, 16.01], [-4.31, -9.28, 16.95], [-5.51, -7.61, 17.71], [-3.39, -7.07, 17.46], [-5.19, -10.97, 17.9], [-6.73, -9.35, 18.45], [-7.43, -11.61, 17.78], [-5.48, -5.23, 30.98], [-7.0, -9.57, 30.98], [-7.47, -6.9, 31.17], [-5.01, -7.9, 31.17], [-0.45, -7.91, 29.5], [-3.4, -6.89, 29.5], [-4.8, -9.48, 29.03], [-6.24, -7.4, 28.93], [-7.29, -9.73, 28.52], [-5.2, -5.06, 28.53], [-8.08, -7.16, 27.16], [-4.4, -7.64, 27.16], [-7.68, -11.57, 26.72], [-0.48, -9.48, 26.72], [-6.26, -9.0, 26.24], [-6.22, -5.8, 26.24], [-8.29, -7.35, 24.59], [-4.19, -7.46, 24.58], [-4.67, -4.69, 24.58], [-7.81, -10.11, 24.58], [-6.23, -5.83, 22.98], [-6.26, -8.97, 22.98], [-1.92, -7.43, 22.44], [-3.34, -5.31, 22.43], [-4.41, -7.65, 22.01], [-8.06, -7.18, 22.03], [-5.21, -5.09, 20.73], [-7.26, -9.7, 20.7], [-4.74, -9.41, 20.01], [-6.22, -7.39, 20.21], [-3.39, -6.87, 19.76], [-0.39, -7.91, 19.73], [-8.36, -1.06, 30.98], [-1.24, -5.4, 30.98], [-1.72, -2.73, 31.17], [-7.89, -3.73, 31.17], [-3.32, -3.74, 29.5], [-6.28, -2.72, 29.5], [-7.68, -5.31, 29.03], [-0.48, -3.23, 28.93], [-1.53, -5.56, 28.52], [-8.07, -0.89, 28.53], [-2.32, -2.99, 27.16], [-7.28, -3.47, 27.16], [-1.92, -7.4, 26.72], [-3.36, -5.31, 26.72], [-0.5, -4.83, 26.24], [-0.47, -1.63, 26.24], [-2.54, -3.16, 24.6], [-7.07, -3.28, 24.59], [-7.54, -0.52, 24.58], [-2.05, -5.94, 24.59], [-0.49, -1.65, 23.0], [-0.5, -4.8, 22.98], [-4.81, -3.23, 22.42], [-6.26, -1.13, 22.38], [-7.28, -3.47, 22.02], [-2.35, -2.92, 22.06], [-8.21, -0.93, 20.66], [-1.46, -5.64, 20.72], [-7.65, -5.34, 20.23], [-0.52, -3.29, 20.32], [-6.39, -2.79, 19.59], [-3.26, -3.84, 19.9], [-2.61, -9.4, 30.98], [-4.12, -1.23, 30.98], [-4.59, -11.07, 31.17], [-2.13, -12.07, 31.17], [-6.2, -12.07, 29.5], [-0.52, -11.06, 29.5], [-1.92, -1.14, 29.03], [-3.36, -11.57, 28.93], [-4.41, -1.39, 28.52], [-2.32, -9.23, 28.53], [-5.2, -11.33, 27.16], [-1.52, -11.81, 27.16], [-4.8, -3.23, 26.72], [-6.24, -1.14, 26.72], [-3.38, -0.66, 26.24], [-3.35, -9.97, 26.24], [-5.4, -11.5, 24.58], [-1.34, -11.64, 24.56], [-1.8, -8.88, 24.59], [-4.94, -1.75, 24.57], [-3.33, -9.99, 22.94], [-3.45, -0.64, 22.89], [-7.72, -11.58, 22.42], [-0.5, -9.5, 22.43], [-1.57, -11.87, 21.96], [-5.24, -11.24, 22.03], [-2.31, -9.26, 20.65], [-4.47, -1.47, 20.5], [-2.0, -1.21, 19.94], [-3.5, -11.59, 20.18], [-0.52, -11.09, 19.77], [-6.32, -12.05, 19.89]], "relaxed_positions_A": [[-3.12, -0.89, 7.23], [-2.14, -3.3, 7.27], [-0.97, -1.52, 7.4], [-3.21, -5.59, 7.51], [-5.36, -5.05, 7.82], [-4.22, -3.22, 8.3], [-4.31, -0.67, 9.3], [-2.17, -1.93, 9.36], [-2.17, -4.32, 9.66], [-4.33, -5.55, 9.79], [-4.27, -2.91, 10.69], [-1.16, -1.03, 11.02], [-3.32, -0.63, 11.6], [-5.32, -4.61, 11.55], [-2.18, -2.8, 11.92], [-3.14, -5.21, 11.98], [-0.95, -1.04, 13.3], [-4.31, -3.44, 13.3], [-3.14, -1.64, 13.67], [-5.5, -5.58, 13.66], [-3.28, -5.21, 14.24], [-2.1, -3.32, 14.63], [-2.14, -0.69, 15.42], [-4.33, -1.94, 15.55], [-4.36, -4.34, 15.88], [-2.08, -5.58, 16.06], [-2.05, -3.07, 17.07], [-3.13, -1.2, 17.28], [-0.92, -0.62, 17.76], [-3.26, -4.84, 17.72], [-4.32, -2.88, 17.97], [-5.36, -5.32, 18.45], [-0.96, -7.14, 7.23], [-8.61, -9.55, 7.27], [-7.45, -7.77, 7.4], [-1.06, -11.85, 7.51], [-3.2, -11.31, 7.82], [-2.06, -9.47, 8.3], [-2.15, -6.92, 9.3], [-0.02, -8.18, 9.36], [-0.01, -10.58, 9.66], [-2.17, -11.8, 9.79], [-2.12, -9.17, 10.69], [-7.64, -7.29, 11.02], [-1.16, -6.89, 11.6], [-3.16, -10.87, 11.55], [-0.02, -9.05, 11.92], [-0.98, -11.46, 11.98], [-7.46, -7.29, 13.31], [-2.18, -9.67, 13.27], [-0.99, -7.87, 13.69], [-3.34, -11.85, 13.67], [-1.15, -11.41, 14.13], [-8.57, -9.55, 14.58], [-8.62, -6.94, 15.48], [-2.21, -8.2, 15.53], [-2.25, -10.55, 15.77], [-8.62, -11.91, 15.8], [-8.59, -9.09, 16.95], [-1.18, -7.36, 17.33], [-7.61, -6.89, 17.91], [-0.95, -10.89, 17.46], [-2.22, -9.23, 18.39], [-2.91, -11.67, 17.97], [-7.44, -0.89, 7.23], [-6.45, -3.3, 7.27], [-5.29, -1.52, 7.4], [-7.53, -5.59, 7.51], [-1.04, -5.05, 7.82], [-8.54, -3.22, 8.3], [-8.63, -0.67, 9.3], [-6.49, -1.93, 9.36], [-6.49, -4.32, 9.66], [-0.01, -5.55, 9.79], [-8.59, -2.91, 10.69], [-5.48, -1.03, 11.02], [-7.63, -0.63, 11.6], [-1.0, -4.61, 11.55], [-6.5, -2.8, 11.92], [-7.45, -5.21, 11.98], [-5.3, -1.03, 13.32], [-0.01, -3.44, 13.32], [-7.46, -1.63, 13.72], [-1.15, -5.6, 13.67], [-7.62, -5.2, 14.28], [-6.41, -3.33, 14.53], [-6.47, -0.68, 15.51], [-8.62, -1.96, 15.61], [-0.03, -4.34, 15.96], [-6.44, -5.58, 16.08], [-6.39, -3.05, 16.87], [-7.42, -1.23, 17.45], [-5.28, -0.68, 17.99], [-7.48, -4.7, 17.83], [0.02, -2.91, 18.08], [-1.13, -5.35, 18.48], [-5.28, -7.14, 7.23], [-4.3, -9.55, 7.27], [-3.13, -7.77, 7.4], [-5.37, -11.85, 7.51], [-7.52, -11.31, 7.82], [-6.38, -9.47, 8.3], [-6.47, -6.92, 9.3], [-4.33, -8.18, 9.36], [-4.33, -10.58, 9.66], [-6.49, -11.8, 9.79], [-6.43, -9.17, 10.69], [-3.32, -7.29, 11.02], [-5.48, -6.89, 11.6], [-7.48, -10.87, 11.55], [-4.34, -9.05, 11.92], [-5.3, -11.46, 11.98], [-3.14, -7.3, 13.27], [-6.48, -9.67, 13.3], [-5.34, -7.86, 13.71], [-7.56, -11.85, 13.62], [-5.45, -11.42, 14.26], [-4.29, -9.54, 14.58], [-4.36, -6.89, 15.39], [-6.47, -8.13, 15.72], [-6.48, -10.49, 15.9], [-4.35, -11.86, 16.05], [-4.32, -9.28, 16.97], [-5.51, -7.59, 17.7], [-3.36, -7.07, 17.54], [-5.22, -10.96, 17.93], [-6.78, -9.35, 18.51], [-7.45, -11.62, 17.83], [-5.5, -5.21, 31.08], [-7.02, -9.55, 31.08], [-7.49, -6.88, 31.26], [-5.03, -7.88, 31.26], [-0.46, -7.89, 29.6], [-3.42, -6.87, 29.6], [-4.82, -9.46, 29.13], [-6.26, -7.38, 29.03], [-7.3, -9.71, 28.62], [-5.21, -5.04, 28.62], [-8.1, -7.14, 27.25], [-4.42, -7.62, 27.25], [-7.7, -11.55, 26.81], [-0.5, -9.47, 26.81], [-6.28, -8.98, 26.33], [-6.24, -5.78, 26.33], [-8.32, -7.33, 24.65], [-4.2, -7.44, 24.65], [-4.7, -4.68, 24.66], [-7.83, -10.08, 24.66], [-6.26, -5.81, 23.05], [-6.28, -8.94, 23.05], [-1.94, -7.41, 22.52], [-3.36, -5.29, 22.49], [-4.44, -7.63, 22.07], [-8.09, -7.14, 22.06], [-5.24, -5.08, 20.77], [-7.27, -9.68, 20.76], [-4.76, -9.42, 20.07], [-6.24, -7.38, 20.21], [-3.41, -6.86, 19.84], [-0.41, -7.9, 19.77], [-8.38, -1.04, 31.08], [-1.26, -5.38, 31.08], [-1.73, -2.71, 31.26], [-7.9, -3.71, 31.26], [-3.34, -3.72, 29.6], [-6.3, -2.7, 29.6], [-7.7, -5.3, 29.13], [-0.5, -3.21, 29.03], [-1.55, -5.55, 28.62], [-8.09, -0.88, 28.62], [-2.34, -2.97, 27.25], [-7.3, -3.45, 27.25], [-1.94, -7.38, 26.81], [-3.38, -5.3, 26.81], [-0.52, -4.81, 26.33], [-0.49, -1.61, 26.33], [-2.57, -3.15, 24.67], [-7.08, -3.27, 24.66], [-7.56, -0.51, 24.66], [-2.07, -5.91, 24.66], [-0.51, -1.65, 23.11], [-0.52, -4.78, 23.04], [-4.84, -3.21, 22.49], [-6.28, -1.11, 22.45], [-7.31, -3.44, 22.07], [-2.36, -2.91, 22.11], [-8.24, -0.9, 20.77], [-1.48, -5.61, 20.76], [-7.68, -5.3, 20.23], [-0.54, -3.24, 20.32], [-6.37, -2.79, 19.62], [-3.29, -3.81, 19.92], [-2.63, -9.38, 31.08], [-4.14, -1.21, 31.08], [-4.61, -11.05, 31.26], [-2.15, -12.05, 31.26], [-6.22, -12.06, 29.6], [-0.54, -11.04, 29.6], [-1.94, -1.13, 29.13], [-3.38, -11.55, 29.03], [-4.43, -1.38, 28.62], [-2.34, -9.21, 28.62], [-5.22, -11.31, 27.25], [-1.54, -11.79, 27.25], [-4.82, -3.21, 26.81], [-6.26, -1.13, 26.81], [-3.4, -0.64, 26.33], [-3.36, -9.95, 26.33], [-5.43, -11.49, 24.66], [-1.34, -11.62, 24.64], [-1.81, -8.87, 24.67], [-4.96, -1.73, 24.65], [-3.35, -9.98, 23.02], [-3.46, -0.61, 22.99], [-7.72, -11.55, 22.51], [-0.51, -9.48, 22.49], [-1.57, -11.86, 22.04], [-5.24, -11.23, 22.1], [-2.33, -9.22, 20.7], [-4.48, -1.44, 20.59], [-2.03, -1.17, 20.0], [-3.47, -11.57, 20.23], [-0.56, -11.05, 19.83], [-6.32, -12.02, 19.96]], "largest_force_eV_per_A": 0.045}, "run_times": ["structure search with the learned potential PET-MAD and D3 (224 atoms): 539 s on 16 vCPUs (AMD EPYC).", "r²SCAN+rVV10 relaxation of a slab in our DFT code, 7 runs (96 to 224 atoms): 76 to 1,422 s each on 16 vCPUs (AMD EPYC, Intel Xeon).", "r²SCAN+rVV10 single point of a slab in our DFT code, 3 runs (224 atoms): 373 to 485 s each on 60 vCPUs (AMD EPYC).", "r²SCAN+rVV10 single point of a slab in our DFT code, 4 runs (96 to 128 atoms): 74 to 547 s each on 16 vCPUs (AMD EPYC, Intel Xeon)."]}